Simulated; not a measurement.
{"formula": "YVPt2Sn2", "space_group": "Pmn2_1", "property": "effective masses", "method": {"name": "r²SCAN without spin–orbit coupling or phonons, as the bare bands' conductivity masses, averaged over each edge's carriers at 300 K", "program": "The DFT code and BoltzTraP2 26.3.1"}, "notes": ["A carrier's mass is the harmonic mean over directions.", "The distance to the next band is the least at one k-point, among the states within 0.1 eV of the edge.", "Spin–orbit coupling on its heavy atoms can change the masses markedly.", "Coordinates of k are in the reciprocal axes of the conventional cell.", "The remaining notes are on the crystal's structure and ground state.", "In an intermetallic compound, boride, carbide or silicide of a transition metal, the gap in r²SCAN can be too wide as well as too narrow."], "caution": "Some of these results are doubtful; see the notes after them.", "structure": {"cell": {"a": 4.481, "b": 8.932, "c": 6.383}, "sites": [["Y", "2a", 0, 0.1227, 0], ["V", "2a", 0, 0.62, 0.0131], ["Pt", "2a", 0, 0.3926, 0.2721], ["Pt", "2a", 0, 0.846, 0.2325], ["Sn", "2a", 0, 0.1343, 0.4928], ["Sn", "2a", 0, 0.6209, 0.5309]], "relaxed_in": "r²SCAN", "starting_structure": "a calculated one from the Open Quantum Materials Database"}, "values": {"electron_mass_mₑ": 1.4, "electron_masses_by_direction_mₑ": {"along a": 0.93, "along c": 0.99, "along b": 13}, "electron_density_of_states_mass_mₑ": 2.7, "effective_density_of_conduction_states_at_300_K_per_cm3": 1.1e+20, "conduction_bottom_at": "zone-boundary point k = (0.5, 0, 0)", "distance_to_the_next_conduction_band_eV": 0.0, "hole_mass_mₑ": 1.4, "hole_masses_by_direction_mₑ": {"along a": 0.72, "along c": 1.5, "along b": 15}, "hole_density_of_states_mass_mₑ": 2.1, "effective_density_of_valence_states_at_300_K_per_cm3": 7.5e+19, "valence_top_at": "zone-boundary point k = (0, 0.5, 0)", "distance_to_the_next_valence_band_eV": 0.02}, "ground_state": {"method": "r²SCAN", "program": "dft", "energy_above_hull_meV_per_atom": 37, "magnetic_order": "none"}, "notes_on_the_results": {"notes": ["With spin–orbit coupling the valence top is at Γ, so the holes' masses may differ from these.", "The gap of these bands, 0.41 eV, is well under HSE06's with spin–orbit coupling, 0.79, so their edges may be other states than the real ones, or have other shapes."], "on_the_method": {"known_error": "These bands' gap is far from HSE06's, which our tests don't cover, and a light band's mass can then be off by a factor of two or more."}}, "run_times": {"this_property": ["r²SCAN single point with band energies, 2 runs (12 atoms, 96 k-points): 12 s (bands at 1 k-point) and 40 s (bands at 48 k-points) on 4 vCPUs (AMD EPYC).", "r²SCAN single point with band energies, 5 runs (12 atoms, 96 k-points): from 17 s (bands at 69 k-points) to 33 s (bands at 320 k-points) on 16 vCPUs (AMD EPYC), summing to 2.1 min.", "BoltzTraP2, band interpolation and Boltzmann transport (12 atoms, 8 bands, 597 irreducible k-points): 19 s on 4 vCPUs (AMD EPYC).", "Together these used 38 vCPU-minutes."]}}